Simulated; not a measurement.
{"formula": "Y2Cu2O2TeSe", "space_group": "P4mm", "property": "orbital make-up of the electronic states", "method": {"name": "r²SCAN, with Löwdin's projections of the states", "program": "our DFT code", "known_error": "In our tests on 61 crystals, our DFT code and VASP agreed within 0.05 eV on a centre and 1 point on a share nine times in ten, but another choice of orbitals often changes a share by 10 to 60% of itself, and typically moves a centre by 0.1 eV, or by 0.3 for an early metal's d and 0.7 for a metal's p."}, "notes": ["Our DFT code projects the states on free atoms' orbitals, made orthogonal by Löwdin's method, and our own script averages over energy, so counts and shares are approximate.", "A shell's centre is the mean energy of the middle 80% of its filled states, over all its element's atoms, and its marks are the means around their 10% and 90% points. Its count includes its share of the bonds, so a formally empty shell has one too.", "What a shell has below the lowest energy that is counted, as in the 2s bands of N, O and F, is left out, so its count can be short.", "Energies are from the valence-band top, and states are counted down to −12 eV, or −17 for Te 5s. A shell may have gaps between its marks, so its centre is a mean and needn't be a level. Weight in a distant band can pull a mark far out, and the centre too.", "The shares of the highest filled and the lowest empty state are means over any states that are degenerate with them. Those within 0.3 eV can differ, since a flatter band nearby can outweigh that state.", "The d shell of Y is wide enough to take in part of the neighbours' states, so its weight in the filled states can be too high.", "These states are calculated without spin–orbit coupling, which would split Se 4p and Te 5p.", "The remaining notes are on the crystal's structure and ground state.", "r²SCAN puts Cu's and Ag's filled d levels too high, so such a compound's gap is typically 0.6 to 1.1 eV too narrow, and can close.", "With spin–orbit coupling a gap in r²SCAN is usually too narrow, so it needn't be nearer the real one than the gap without."], "caution": "Some of these results are doubtful; see the notes after them.", "structure": {"cell": {"a": 3.929, "c": 9.057}, "sites": [["Y", "1a", 0, 0, 0], ["Y", "1b", 0.5, 0.5, 0.241], ["Cu", "2c", 0.5, 0, 0.6492], ["O", "2c", 0.5, 0, 0.1207], ["Te", "1a", 0, 0, 0.4505], ["Se", "1b", 0.5, 0.5, 0.8176]], "relaxed_in": "r²SCAN", "starting_structure": "a calculated one from the Open Quantum Materials Database"}, "values": {"filled_shells": {"Y 4d": {"electrons_per_atom": 1.3, "centre_eV": -4.7, "lower_mark_eV": -6.2, "upper_mark_eV": -2.0}, "Cu 3d": {"electrons_per_atom": 9.8, "centre_eV": -2.4, "lower_mark_eV": -3.9, "upper_mark_eV": -1.2}, "O 2p": {"electrons_per_atom": 4.9, "centre_eV": -4.46, "lower_mark_eV": -5.7, "upper_mark_eV": -3.3}, "Te 5s": {"electrons_per_atom": 1.7, "centre_eV": -11.75, "lower_mark_eV": -12.2, "upper_mark_eV": -8.4}, "Te 5p": {"electrons_per_atom": 4.8, "centre_eV": -3.19, "lower_mark_eV": -5.6, "upper_mark_eV": -0.6}, "Se 4p": {"electrons_per_atom": 4.9, "centre_eV": -4.04, "lower_mark_eV": -6.0, "upper_mark_eV": -1.0}}, "shares_within_0.3_eV_of_the_valence_band_top_percent": {"Te 5p": 48, "Cu 3d": 29, "Se 4p": 12, "Y 4d": 7, "O 2p": 2, "the rest": 2}, "shares_within_0.3_eV_of_the_conduction_band_bottom_percent": {"Y 4d": 20, "Se 4p": 9, "Cu 3d": 5, "Te 5p": 2, "Te 5s": 2, "O 2p": 2, "the rest": 61}, "shares_of_the_highest_filled_state_percent": {"Te 5p": 43, "Cu 3d": 29, "Se 4p": 18, "Y 4d": 4, "O 2p": 4, "the rest": 1}, "shares_of_the_lowest_empty_state_percent": {"Y 4d": 13, "Se 4p": 8, "Cu 3d": 5, "Te 5s": 3, "Te 5p": 1, "the rest": 70}}, "ground_state": {"method": "r²SCAN", "program": "our DFT code", "energy_above_hull_meV_per_atom": 67, "magnetic_order": "none"}, "notes_on_the_results": {"notes": ["The rest of the states lies in shells that aren't named, such as most elements' outer s, or in no orbital, as between the atoms. At the conduction-band bottom it is so large that the named shells are a poor description. Most metals' empty p shells aren't projected on, so their neighbours' counts and shares take in part of that weight."]}, "run_times": {"this_property": ["Our DFT code, r²SCAN single point with density of states (8 atoms, 147 k-points, 1,176-point k-mesh for the density of states): 16 s on 16 vCPUs (AMD EPYC)."]}}